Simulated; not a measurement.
{"formula": "Nb9O21(PO4)", "space_group": "I-4", "property": "point defect", "of": {"defect": "N on O's site", "site": ["O", "8g", 0.053, 0.116, -0.0023]}, "method": {"name": "HSE06 supercell at one k-point, with the atoms held where r²SCAN left them after a search in PBEsol, and corrected for its size", "program": "VASP 6.6.1, with our DFT code for the band gap and the permittivities, and pydefect 0.10.1 for the correction"}, "notes": ["Only the nearest neighbours are listed, so longer bonds may be left out.", "In such a compound of Nb, HSE06's gap may be too wide as well as too narrow, and the levels' depths err with it.", "The remaining notes are on the crystal's structure and ground state.", "The gap in r²SCAN is typically 20 to 30% too narrow, by our tests."], "caution": "Some of these results are doubtful; see the notes after them.", "structure": {"cell": {"a": 15.671, "c": 3.823}, "sites": [["Nb", "2a", 0, 0, 0], ["Nb", "8g", 0.1093, 0.2181, -0.0068], ["Nb", "8g", 0.1131, 0.6709, -0.0036], ["P", "2c", 0, 0.5, 0.25], ["O", "2b", 0, 0, 0.5], ["O", "8g", 0.0106, 0.7198, -0.0097], ["O", "8g", 0.0508, 0.4352, 0.469], ["O", "8g", 0.053, 0.116, -0.0023], ["O", "8g", 0.1128, 0.252, 0.4912], ["O", "8g", 0.1554, 0.3553, -0.0095], ["O", "8g", 0.1753, 0.7799, 0.0175]], "relaxed_in": "r²SCAN", "starting_structure": "a measured one from the Crystallography Open Database"}, "values": {"host_band_gap_eV": 3.69, "stable_charges": null, "transition_levels": [{"charges": "+3/+2", "above_valence_band_eV": 1.84, "below_conduction_band_eV": 1.84}, {"charges": "+2/-1", "above_valence_band_eV": null, "below_conduction_band_eV": null}]}, "ground_state": {"method": "r²SCAN", "program": "our DFT code", "energy_above_hull_meV_per_atom": 0, "magnetic_order": "none"}, "notes_on_the_results": {"notes": ["By its imaginary polar vibration the perfect crystal would distort at 0 K, and these numbers are for the undistorted form.", "Charges from +3 to −1 were calculated, in a supercell of 105 atoms whose images lie 11.5 Å apart. There, at one mean-value k-point, away from Γ, VASP relaxed 18 defect structures with PBEsol, and then, with r²SCAN, the best at each charge that the defect held. A relaxation stops, often at its first step in the second functional, once it is predicted to gain under 4 meV more in the first or 8 meV in the second, and that gain is counted. One that runs out of steps may have up to 50 meV left. The size correction (after Kumagai and Oba) uses a static permittivity taken as 49 to over 200 by axis. In our DFT code's perturbation theory with r²SCAN a polar vibration is imaginary, at 150i cm⁻¹, so the crystal has no static permittivity of its own, and that vibration is taken as real and very soft. Of three sites it is on the one that is lowest at a charge of −1, by 0.14 and 0.20 eV in PBEsol. Its other charges were started only there, and on another site its levels may differ. Of the seven sites that O has, only three were calculated.", "VASP then ran HSE06 on five of the defect's structures and on the perfect cell, with the atoms held. Those are the states that were stable in r²SCAN or might become so, and the hybrid hasn't tested any other charge. The valence-band top is the perfect cell's highest level, moved by r²SCAN's step from its k-point to the true top, and the gap of 3.7 eV is HSE06's by our DFT code.", "The study in r²SCAN has these doubts. The closed shell at a charge of +1 came out unstable beside a stable open one, from whose structure it wasn't started. So a lower form or spin of it may have been missed, and its energy and levels aren't settled. That charge may be the lowest in mid-gap, so the energy there isn't settled. The hybrid ran only on its structures, so a level beside a charge of +1 isn't settled here either.", "As the Fermi level rises through the gap, the defect's charge seems to go from +3 to +2, then −1. (+3/+2) lies 1.84 eV above the valence-band top and 1.84 eV below the conduction-band bottom. (+2/−1) isn't settled, and came out 1.96 eV above the valence-band top and 1.72 eV below the conduction-band bottom. It takes more than one electron at once (negative U), and there the charge +1 lies 0.61 eV higher and 0 lies 0.40 eV higher.", "Counting from the valence-band top, the study from r²SCAN's energies, in the same gap, has (+3/+2) at 1.71 eV; (+2/−1) at 1.94 eV. Not all of that study's levels are settled.", "At a charge of −1, it has 2 Nb at 1.83 to 1.90 Å, where O had 2 Nb at 1.83 to 2.00 Å. At a charge of +2, with one unpaired electron and 66% of the atoms' spin on one N, it has 1 O at 1.34 Å, where O had 2 Nb at 1.83 to 2.00 Å (of which 2 Nb are now 2.05 to 2.83 Å away), and lies 1.1 Å off the site. At a charge of +3, it has 1 O at 1.24 Å, where O had 2 Nb at 1.83 to 2.00 Å (of which 2 Nb are now 2.15 to 3.14 Å away), and lies 1.4 Å off the site.", "At a charge of +3, HSE06 leaves a force of 1.5 eV/Å, net of any in the perfect cell, on an atom, so that state might gain up to some tenths of an eV by relaxing.", "Another form of this crystal is 1 meV per atom lower, so this one may be unstable to a distortion that this supercell can't hold."], "on_the_method": {"known_error": "Only two deep acceptors' levels were checked, which were 0.06 and 0.13 eV deeper than measured."}}, "run_times": {"this_property": ["Our DFT code, r²SCAN single point (35 atoms, 24 k-points): 21 s on 4 vCPUs (AMD EPYC).", "Our DFT code, HSE06 single point with band energies (35 atoms, 24 k-points, bands at 4 k-points): 5.2 min on 16 vCPUs (AMD EPYC).", "Our DFT code, r²SCAN single point with band energies (35 atoms, 40 k-points, bands at 4 k-points): 15 s on 16 vCPUs (AMD EPYC).", "Our DFT code, r²SCAN DFPT Γ-point phonons, permittivity and Born charges with their ground state (35 atoms, 40 k-points, further k-points of its own for the field's response): 3.6 min on 16 vCPUs (AMD EPYC).", "pydefect, finite-size charge corrections, 23 runs: 2 to 4 s each on 4 vCPUs (AMD EPYC), summing to 67 s.", "Its runs, timed or not, include those on the perfect crystal, and the semilocal search for the defect's structures."]}}